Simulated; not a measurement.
{"formula": "C4H7N5O2", "space_group": "P2_1/c", "property": "band gap", "method": {"name": "HSE06, without phonons or spin–orbit coupling, but for the values that name the coupling", "program": "dft", "known_error": "In our tests on crystals of molecules or rare-gas atoms, HSE06's gap was 2 to 4.6 eV narrower than our G₀W₀'s and 3.8 narrower than one measured band gap, though 0.3 above one edge of absorption."}, "notes": ["HSE06's band edges were sought on its k-mesh, at points where the ground state's bands lie at or near their edges, and where its own levels pointed to a narrower gap. So a place that symmetry doesn't fix is usually taken from those bands, and is only rough.", "Coordinates of k are in the reciprocal axes of the conventional cell."], "values": {"band_gap_eV": 5.02, "gap_type": "indirect, but nearly direct", "valence_top_at": "near k = (0.42, 0, 0.47)", "conduction_bottom_at": "near k = (0.37, 0, 0.25)", "least_direct_gap_eV": 5.03, "least_direct_gap_at": "near k = (0.4, 0, 0.28)", "band_gap_with_spin_orbit_eV": 5.02}, "structure": {"cell": {"a": 7.038, "b": 13.325, "c": 6.727, "beta": 90.21}, "sites": [["C", "4e", 0.1097, 0.1513, 0.0365], ["C", "4e", 0.1791, 0.6973, 0.6015], ["C", "4e", 0.2723, 0.5056, 0.1212], ["C", "4e", 0.3407, 0.6764, 0.1729], ["H", "4e", 0.0857, 0.1985, 0.5189], ["H", "4e", 0.1375, 0.5077, 0.2004], ["H", "4e", 0.1676, 0.0031, 0.0734], ["H", "4e", 0.2496, 0.5163, 0.9623], ["H", "4e", 0.2998, 0.2565, 0.13], ["H", "4e", 0.3504, 0.0852, 0.1494], ["H", "4e", 0.3462, 0.0645, 0.6502], ["O", "4e", 0.3461, 0.6641, 0.6791], ["O", "4e", 0.3981, 0.5822, 0.1966], ["N", "4e", 0.0584, 0.6267, 0.5466], ["N", "4e", 0.1708, 0.2447, 0.0645], ["N", "4e", 0.1713, 0.703, 0.0954], ["N", "4e", 0.2187, 0.0745, 0.0935], ["N", "4e", 0.454, 0.7497, 0.2282]], "relaxed_in": "r²SCAN+rVV10", "starting_structure": "a measured one from the Crystallography Open Database"}, "ground_state": {"method": "r²SCAN+rVV10", "program": "dft", "energy_above_hull_meV_per_atom": 224, "band_gap_eV": 4.1, "magnetic_order": "none"}, "notes_on_the_results": {"notes": ["At their nearest, the two edges' k-points lie 0.21 Å⁻¹ apart.", "Spin–orbit coupling doesn't change the gap in r²SCAN on this structure, and so is taken not to change HSE06's.", "The remaining notes are on the crystal's structure and ground state.", "Its volume ends 5% smaller than in the measured structure from which it began. The calculation leaves out thermal and zero-point expansion."]}, "run_times": {"this_property": ["HSE06 single point with band energies (72 atoms, 8 k-points, bands at 7 k-points): 71 s on 16 vCPUs (Intel Xeon).", "r²SCAN single point, 2 runs (72 atoms): 13 s (16 k-points) and 26 s (64 k-points) on 16 vCPUs (Intel Xeon).", "r²SCAN single point with band energies, 3 runs (72 atoms, 16 k-points): from 11 s (bands at 18 k-points) to 27 s (bands at 68 k-points) on 16 vCPUs, summing to 58 s.", "r²SCAN+SOC single point with band energies (72 atoms, 16 k-points, with a search for the band edges over many further k-points): 36 s on 16 vCPUs (Intel Xeon).", "Together these used 54 vCPU-minutes.", "Of these, the runs added for a study of the band edges with spin–orbit coupling (methods run: r²SCAN, r²SCAN+SOC) used 35 vCPU-minutes.", "A calculation may also rest on runs that weren't added for it."]}}